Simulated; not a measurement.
{"material": "amorphous Al₀.₉Y₀.₁O₀.₉₁N₀.₃₉ on 4H-SiC", "family": "amorphous insulators on GaN and silicon carbide", "design": {"channel": "4H-SiC", "host": "Al", "guest": "Y", "share": 0.1, "nitrogen": 0.3}, "what": "one cell of amorphous Al₀.₉Y₀.₁O₀.₉₁N₀.₃₉", "formula": "Al50Y6N22O51", "method": "Quenched from the melt with the learned potential PET-MAD, which also gave the vibrations, and relaxed with its cell in r²SCAN (our DFT code). The gap with vibrations is from one snapshot, so its difference from the gap at rest is noisy. A gap is at Γ. It passes over one filled level for every 20 anions, and up to as many empty ones that are spread over fewer than ten atoms. Our DFT code is version 0.2.0, and VASP is version 6.6.1, in our patched build r10. PET-MAD gives forces in two ways, as the gradient of its energy and by a quicker direct prediction, which needn't agree with it. This cell was quenched with the gradient, and the glasses in the method's own check against measurements with the direct forces. The optical permittivity is from r²SCAN in VASP.", "check_against_measurements": {"summary": "Barriers for holes were compared with 18 photoemission values from three groups, mostly of simple oxides on GaN. A change of insulator within one group's values was 0.63 eV off, against 1.03 eV for predicting no change, but among the metal oxides alone it was hardly better than predicting no change. Barriers for electrons failed the same check (1.6 eV off, no better than no change), and oxynitrides, the interface's own dipole and the other properties are unchecked.", "properties": {"barrier for holes": {"bar": "missed, with an error in a change of 0.63 eV, where 0.5 was allowed and predicting no change gives 1.03", "least_change_taken_as_resolved": "0.65 eV"}}, "failed": {"barrier for electrons": "an error in a change of 1.63 eV, against a bar of 0.50 and 1.60 for predicting no change"}}, "known_limit": "Against 12 measured cases on GaN and SiC, ten of this method's conduction edges were within about 0.8 eV, as often high as low. MgO's was about 3 eV too low, and that of an oxide of Al and Ti 1.5 eV too high. So a change in the barrier for electrons between insulators was no better than predicting none.", "caveats": ["By our own rule, a cell is partly crystallised if its cations' strongest Bragg peak is over half a perfect crystal's. Glassy ones have 0.15 to 0.4 of it, and some lie between.", "The hybrid's gaps of these glasses can miss those of real films by about 2 eV either way. Silica's is 9.9 eV against a measured 8.9 (Afanas'ev and Stesmans, 2000), and MgO's barriers on GaN are 2.3 eV for holes and 0.1 for electrons, against a measured 1.2 and 2.8 (Supardan and colleagues, 2019)."], "quench_ps": 13.8, "partly_crystallised": false, "density_g_cm3": 3.133, "optical_permittivity_zz": 3.256, "gap_ev": {"r2scan": 3.186, "hse06": 4.029, "dielectric_dependent_pbe0": 5.244, "dielectric_dependent_pbe0_with_vibrations": 5.111}, "cations": {"Al": {"anions_around": 4.12, "median_bond_angstrom": 1.822}, "Y": {"anions_around": 7.0, "median_bond_angstrom": 2.417}}, "largest_force_left_ev_angstrom": 0.052, "structure_from_learned_potential": {"lattice_angstrom": [[11.678, 0.0, 0.0], [0.0, 11.678, 0.0], [0.0, 0.0, 11.678]], "sites_fractional": [["O", 0.9211, 0.1507, 0.1475], ["O", 0.7809, 0.2624, 0.5688], ["Al", 0.4232, 0.0398, 0.8882], ["N", 0.5397, 0.1896, 0.9433], ["O", 0.4208, 0.7888, 0.1383], ["Al", 0.6667, 0.5595, 0.2167], ["O", 0.6198, 0.824, 0.9497], ["O", 0.0437, 0.554, 0.0507], ["O", 0.0443, 0.0502, 0.9595], ["Al", 0.6512, 0.7801, 0.7923], ["O", 0.4852, 0.6383, 0.9604], ["Al", 0.0998, 0.5995, 0.916], ["O", 0.839, 0.8992, 0.5643], ["Al", 0.0915, 0.4399, 0.379], ["O", 0.5792, 0.6784, 0.2288], ["Al", 0.245, 0.1002, 0.5175], ["O", 0.3002, 0.1082, 0.8528], ["Al", 0.485, 0.7844, 0.9959], ["Al", 0.85, 0.9789, 0.7024], ["O", 0.3586, 0.1394, 0.4147], ["Al", 0.2702, 0.6622, 0.4295], ["Al", 0.8067, 0.963, 0.421], ["Al", 0.6531, 0.7362, 0.3561], ["Al", 0.3204, 0.2231, 0.752], ["O", 0.9731, 0.9316, 0.7736], ["N", 0.0529, 0.3181, 0.989], ["Al", 0.6552, 0.307, 0.9878], ["N", 0.1691, 0.543, 0.4671], ["N", 0.7762, 0.846, 0.3176], ["Al", 0.8763, 0.8352, 0.1963], ["Al", 0.4267, 0.2802, 0.4085], ["N", 0.0539, 0.7604, 0.6128], ["O", 0.5975, 0.6222, 0.4712], ["N", 0.0158, 0.9228, 0.2069], ["O", 0.8675, 0.8736, 0.0412], ["N", 0.3196, 0.4, 0.9633], ["O", 0.1217, 0.482, 0.8261], ["O", 0.6975, 0.0628, 0.4376], ["Al", 0.4553, 0.3451, 0.8994], ["Al", 0.645, 0.1031, 0.8513], ["Al", 0.487, 0.0867, 0.6375], ["Al", 0.6286, 0.5679, 0.9547], ["O", 0.9488, 0.713, 0.4405], ["Al", 0.6793, 0.2093, 0.4736], ["Y", 0.1244, 0.0532, 0.7512], ["Al", 0.4302, 0.6633, 0.219], ["Al", 0.0228, 0.1612, 0.4808], ["N", 0.8013, 0.6481, 0.6551], ["O", 0.7672, 0.1064, 0.759], ["O", 0.1556, 0.4364, 0.2348], ["N", 0.6741, 0.2465, 0.1364], ["O", 0.4792, 0.9679, 0.5518], ["N", 0.3762, 0.5849, 0.342], ["Y", 0.0772, 0.8909, 0.4408], ["Al", 0.8924, 0.3687, 0.3244], ["Al", 0.3901, 0.9362, 0.1222], ["O", 0.6908, 0.0395, 0.9871], ["O", 0.8072, 0.2838, 0.9602], ["O", 0.8759, 0.5093, 0.9162], ["O", 0.7522, 0.6063, 0.3291], ["Y", 0.5275, 0.011, 0.3728], ["N", 0.3846, 0.9035, 0.9616], ["Al", 0.0423, 0.172, 0.0449], ["N", 0.8989, 0.4026, 0.1647], ["Al", 0.8523, 0.6202, 0.8079], ["Al", 0.1828, 0.3629, 0.9018], ["Al", 0.8887, 0.7542, 0.5786], ["N", 0.1937, 0.8538, 0.7895], ["Al", 0.6375, 0.6229, 0.6208], ["Y", 0.0985, 0.3793, 0.653], ["N", 0.5631, 0.751, 0.6723], ["Al", 0.0209, 0.0797, 0.2588], ["O", 0.5425, 0.8272, 0.4063], ["O", 0.1791, 0.2671, 0.7832], ["N", 0.9218, 0.3347, 0.7379], ["O", 0.2451, 0.6585, 0.938], ["N", 0.5807, 0.4271, 0.9405], ["N", 0.326, 0.7567, 0.5418], ["O", 0.986, 0.518, 0.6093], ["Al", 0.0484, 0.8032, 0.7629], ["O", 0.5611, 0.2189, 0.3611], ["Al", 0.4761, 0.8115, 0.5515], ["Al", 0.7479, 0.9051, 0.9554], ["Al", 0.588, 0.1195, 0.0841], ["Al", 0.8546, 0.2079, 0.6846], ["O", 0.9333, 0.0497, 0.3944], ["N", 0.4792, 0.0522, 0.1737], ["O", 0.7254, 0.5663, 0.0796], ["O", 0.7553, 0.3163, 0.3613], ["Al", 0.0157, 0.9281, 0.0409], ["Al", 0.5243, 0.3596, 0.6329], ["O", 0.9462, 0.1011, 0.6275], ["Al", 0.2472, 0.8177, 0.9277], ["O", 0.1396, 0.8338, 0.0405], ["O", 0.5794, 0.4528, 0.2755], ["Al", 0.0556, 0.4165, 0.1178], ["O", 0.1419, 0.2033, 0.5711], ["O", 0.9516, 0.5068, 0.361], ["O", 0.343, 0.1324, 0.635], ["Al", 0.1598, 0.8494, 0.1987], ["Al", 0.3095, 0.4677, 0.2464], ["O", 0.3584, 0.5589, 0.133], ["Al", 0.6344, 0.3129, 0.2695], ["O", 0.7593, 0.889, 0.8021], ["N", 0.4619, 0.3973, 0.4968], ["Al", 0.0566, 0.623, 0.5339], ["O", 0.1272, 0.1552, 0.1652], ["O", 0.9903, 0.6903, 0.8488], ["Al", 0.5011, 0.5182, 0.4139], ["O", 0.5298, 0.0338, 0.7768], ["Al", 0.2282, 0.8325, 0.6344], ["Y", 0.821, 0.4435, 0.5957], ["Y", 0.2908, 0.146, 0.2374], ["O", 0.6364, 0.4694, 0.65], ["Al", 0.9224, 0.3635, 0.8901], ["N", 0.0071, 0.3035, 0.4103], ["O", 0.1822, 0.767, 0.325], ["Al", 0.8833, 0.552, 0.0756], ["Al", 0.8947, 0.6386, 0.3225], ["O", 0.9085, 0.6822, 0.1778], ["O", 0.1355, 0.0848, 0.3769], ["O", 0.3551, 0.326, 0.2796], ["Al", 0.3524, 0.5516, 0.9833], ["O", 0.7124, 0.6538, 0.8611], ["N", 0.4334, 0.322, 0.7501], ["N", 0.1783, 0.9703, 0.5758], ["O", 0.5704, 0.2035, 0.5879], ["O", 0.2654, 0.9568, 0.1995], ["Al", 0.8308, 0.2654, 0.1127]]}, "structure_after_r2scan": {"lattice_angstrom": [[11.74, -0.344, 0.087], [-0.344, 11.647, 0.163], [0.087, 0.163, 11.668]], "sites_fractional": [["O", 0.9207, 0.1502, 0.1435], ["O", 0.78, 0.2615, 0.5695], ["Al", 0.4309, 0.0556, 0.8974], ["N", 0.5485, 0.1702, 0.9486], ["O", 0.4226, 0.7864, 0.1391], ["Al", 0.6663, 0.5625, 0.2223], ["O", 0.6207, 0.8234, 0.9467], ["O", 0.0428, 0.5566, 0.0475], ["O", 0.0458, 0.0532, 0.955], ["Al", 0.6518, 0.7762, 0.7941], ["O", 0.4857, 0.6406, 0.9634], ["Al", 0.099, 0.6037, 0.9105], ["O", 0.8411, 0.8968, 0.5611], ["Al", 0.0867, 0.4438, 0.3774], ["O", 0.5811, 0.6789, 0.2323], ["Al", 0.2466, 0.1056, 0.5211], ["O", 0.3035, 0.1143, 0.865], ["Al", 0.4834, 0.7891, 0.9943], ["Al", 0.8551, 0.9778, 0.6973], ["O", 0.3576, 0.134, 0.4162], ["Al", 0.2707, 0.6624, 0.4306], ["Al", 0.8037, 0.9639, 0.4196], ["Al", 0.6524, 0.738, 0.3604], ["Al", 0.3234, 0.2264, 0.7585], ["O", 0.9776, 0.9327, 0.7663], ["N", 0.05, 0.323, 0.9851], ["Al", 0.6477, 0.299, 0.9872], ["N", 0.1633, 0.543, 0.4707], ["N", 0.7764, 0.847, 0.3177], ["Al", 0.8757, 0.8332, 0.1966], ["Al", 0.4258, 0.2772, 0.4054], ["N", 0.0545, 0.7637, 0.6099], ["O", 0.5932, 0.6222, 0.4731], ["N", 0.0171, 0.9226, 0.2051], ["O", 0.8701, 0.8699, 0.0401], ["N", 0.3149, 0.4156, 0.9514], ["O", 0.1217, 0.49, 0.8193], ["O", 0.6978, 0.0623, 0.437], ["Al", 0.4503, 0.3737, 0.8943], ["Al", 0.6521, 0.0938, 0.8537], ["Al", 0.4821, 0.083, 0.6427], ["Al", 0.6271, 0.5704, 0.965], ["O", 0.9486, 0.7111, 0.4404], ["Al", 0.6793, 0.2079, 0.4737], ["Y", 0.1328, 0.054, 0.7502], ["Al", 0.4327, 0.661, 0.2201], ["Al", 0.0246, 0.1623, 0.4768], ["N", 0.8002, 0.6452, 0.6568], ["O", 0.7715, 0.0992, 0.7574], ["O", 0.1526, 0.4394, 0.2336], ["N", 0.6746, 0.2418, 0.1384], ["O", 0.4736, 0.9637, 0.5598], ["N", 0.3741, 0.5822, 0.3458], ["Y", 0.0753, 0.8943, 0.436], ["Al", 0.8914, 0.3646, 0.3233], ["Al", 0.3915, 0.9324, 0.126], ["O", 0.7026, 0.0329, 0.9901], ["O", 0.8012, 0.282, 0.957], ["O", 0.8732, 0.5071, 0.9158], ["O", 0.7502, 0.6063, 0.3353], ["Y", 0.523, 0.0102, 0.3775], ["N", 0.3878, 0.9089, 0.9647], ["Al", 0.0425, 0.1739, 0.0398], ["N", 0.8983, 0.3997, 0.1626], ["Al", 0.8497, 0.6198, 0.8095], ["Al", 0.1791, 0.371, 0.893], ["Al", 0.8904, 0.7538, 0.5777], ["N", 0.196, 0.8597, 0.7862], ["Al", 0.6388, 0.6199, 0.6208], ["Y", 0.102, 0.3862, 0.6447], ["N", 0.5654, 0.7434, 0.6744], ["Al", 0.0194, 0.0799, 0.2535], ["O", 0.5467, 0.8277, 0.4138], ["O", 0.1841, 0.2735, 0.7782], ["N", 0.9248, 0.3326, 0.7364], ["O", 0.2441, 0.667, 0.9396], ["N", 0.5814, 0.4258, 0.9529], ["N", 0.3243, 0.7546, 0.5451], ["O", 0.985, 0.521, 0.6146], ["Al", 0.0496, 0.8068, 0.7594], ["O", 0.5581, 0.2176, 0.3639], ["Al", 0.4768, 0.8071, 0.5586], ["Al", 0.7544, 0.9016, 0.9537], ["Al", 0.5983, 0.1059, 0.0886], ["Al", 0.8575, 0.206, 0.68], ["O", 0.9328, 0.051, 0.3888], ["N", 0.4858, 0.0429, 0.1824], ["O", 0.7274, 0.5682, 0.0851], ["O", 0.7519, 0.3167, 0.3622], ["Al", 0.0188, 0.9279, 0.0387], ["Al", 0.5255, 0.353, 0.6285], ["O", 0.9446, 0.1035, 0.6186], ["Al", 0.2483, 0.8266, 0.9263], ["O", 0.1381, 0.8366, 0.0383], ["O", 0.577, 0.4486, 0.2776], ["Al", 0.0541, 0.4182, 0.1153], ["O", 0.1464, 0.2067, 0.5643], ["O", 0.9486, 0.5052, 0.3596], ["O", 0.3396, 0.1313, 0.6444], ["Al", 0.1545, 0.8453, 0.197], ["Al", 0.306, 0.4641, 0.2501], ["O", 0.3572, 0.5571, 0.1353], ["Al", 0.6345, 0.3117, 0.2676], ["O", 0.7655, 0.8849, 0.8006], ["N", 0.4518, 0.3908, 0.4996], ["Al", 0.055, 0.6272, 0.5328], ["O", 0.1292, 0.157, 0.1574], ["O", 0.9899, 0.6914, 0.847], ["Al", 0.4956, 0.516, 0.4176], ["O", 0.5298, 0.0343, 0.7789], ["Al", 0.2275, 0.8356, 0.6291], ["Y", 0.8215, 0.4432, 0.5975], ["Y", 0.2857, 0.1393, 0.2393], ["O", 0.6377, 0.4648, 0.6443], ["Al", 0.9197, 0.3642, 0.8867], ["N", 0.0042, 0.3047, 0.4103], ["O", 0.1782, 0.7656, 0.3265], ["Al", 0.8833, 0.5496, 0.0763], ["Al", 0.8939, 0.6356, 0.3245], ["O", 0.9101, 0.6818, 0.1795], ["O", 0.1337, 0.0896, 0.3691], ["O", 0.3503, 0.3235, 0.2798], ["Al", 0.3456, 0.5634, 0.986], ["O", 0.7138, 0.654, 0.8656], ["N", 0.4437, 0.3215, 0.7554], ["N", 0.1781, 0.9709, 0.5699], ["O", 0.5676, 0.2025, 0.5869], ["O", 0.2648, 0.9531, 0.1976], ["Al", 0.8296, 0.2615, 0.1083]]}, "run_times": ["r²SCAN and HSE06 on the channel's crystal in our DFT code (8 atoms): 8 s on 16 vCPUs (Intel Xeon).", "melt and quench of the insulator on the channel with PET-MAD, 10 runs (296 atoms): 1,371 to 2,612 s each on 16 vCPUs (AMD EPYC).", "r²SCAN relaxation of the stack in our DFT code, 10 runs (392 atoms): 145 to 282 s each on 16 vCPUs (AMD EPYC).", "melt, quench and vibrations of the glass with PET-MAD, on its energy's gradient, 6 runs (129 atoms): 4,105 to 6,930 s each on 4 vCPUs (AMD EPYC).", "r²SCAN relaxation of the glass in our DFT code, 6 runs (129 atoms): 96 to 263 s each on 16 vCPUs (AMD EPYC, Intel Xeon).", "levels of the glass in our DFT code, once with HSE06 and twice with dielectric-dependent PBE0, 6 runs (129 atoms): 146 to 419 s each on 16 vCPUs (AMD EPYC, Intel Xeon)."]}